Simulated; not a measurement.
{"formula": "C16H12CdN2O8", "space_group": "P2/c", "property": "spin–orbit splittings at the band edges", "method": {"name": "r²SCAN with spin–orbit coupling", "program": "dft", "known_error": "In our tests on 11 semiconductors with no atom heavier than tellurium, r²SCAN's split-off energies were typically 5% under the measured ones (in Carrier and Wei, arXiv:cond-mat/0403409), while its gaps are usually too narrow, and its spin splittings have had only one test against measurement (Sakano et al., arXiv:1205.3005)."}, "notes": ["The bands, and so the gap, were made self-consistent with spin–orbit coupling, with no atom moved.", "The crystal has an inversion, which with time reversal keeps every level twofold, so no band's spins are split.", "Coordinates of k are in the reciprocal axes of the conventional cell.", "The remaining notes are on the crystal's structure and ground state.", "The gap in r²SCAN+rVV10 is typically 20 to 30% too narrow, by our tests."], "caution": "The crystal's structure or ground state is in some doubt; see the notes after the results.", "structure": {"cell": {"a": 8.092, "b": 7.826, "c": 13.348, "beta": 104.84}, "sites": [["N", "4g", 0.3601, 0.1689, 0.0845], ["H", "4g", 0.1408, 0.312, 0.0322], ["H", "4g", 0.1862, 0.0343, 0.97], ["H", "4g", 0.2419, 0.2992, 0.3078], ["H", "4g", 0.2973, 0.4092, 0.5802], ["H", "4g", 0.3609, 0.0878, 0.5446], ["H", "4g", 0.4172, 0.0325, 0.3558], ["Cd", "2e", 0, 0.8015, 0.25], ["C", "4g", 0.1596, 0.0549, 0.617], ["C", "4g", 0.2674, 0.0111, 0.0474], ["C", "4g", 0.2766, 0.3195, 0.0686], ["C", "4g", 0.3521, 0.3726, 0.8448], ["C", "4g", 0.3653, 0.4702, 0.0942], ["C", "4g", 0.3776, 0.3073, 0.3434], ["C", "4g", 0.4582, 0.4651, 0.3644], ["C", "4g", 0.4714, 0.1598, 0.3691], ["O", "4g", 0.075, 0.1882, 0.5855], ["O", "4g", 0.1619, 0.0204, 0.2002], ["O", "4g", 0.1956, 0.3975, 0.8016], ["O", "4g", 0.4239, 0.2348, 0.8746]], "relaxed_in": "r²SCAN+rVV10", "starting_structure": "a measured one from the Crystallography Open Database"}, "values": {"r²SCAN_gap_without_the_coupling_eV": 2.76, "r²SCAN_gap_with_the_coupling_eV": 2.76, "valence_top_at": "near k = (0.29, 0, −0.21)", "conduction_bottom_at": "Γ", "valence_spin_splitting_meV": 0, "valence_spin_splitting_coefficient_α_eV_Å": 0, "conduction_spin_splitting_meV": 0, "conduction_spin_splitting_coefficient_α_eV_Å": 0}, "ground_state": {"method": "r²SCAN+rVV10", "program": "dft", "energy_above_hull_meV_per_atom": 219, "magnetic_order": "none"}, "notes_on_the_results": {"notes": ["Without the coupling, neither edge is a threefold level that lies clear of the other bands, so no split-off energy is given.", "The remaining notes are on the crystal's structure and ground state.", "Its cell's c ends 7% shorter than in the measured structure from which it began. The calculation leaves out thermal and zero-point expansion."]}, "run_times": {"this_property": ["r²SCAN single point, 2 runs (78 atoms): 9 s (12 k-points) and 18 s (48 k-points) on 16 vCPUs (AMD EPYC).", "r²SCAN single point with band energies, 2 runs (78 atoms, 12 k-points): 20 s (bands at 31 k-points) and 39 s (bands at 59 k-points) on 16 vCPUs (AMD EPYC).", "r²SCAN+SOC single point with band energies (78 atoms, 12 k-points, with a search for the band edges over many further k-points): 45 s on 16 vCPUs (AMD EPYC).", "Together these used 35 vCPU-minutes."]}}